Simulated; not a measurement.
{"formula": "K2Al2O(PO4)2", "space_group": "P-1", "property": "orbital make-up of the electronic states", "method": {"name": "r²SCAN, with Löwdin's projections of the states", "program": "our DFT code", "known_error": "In our tests on 61 crystals, our DFT code and VASP agreed within 0.05 eV on a centre and 1 point on a share nine times in ten, but another choice of orbitals often changes a share by 10 to 60% of itself, and typically moves a centre by 0.1 eV, or by 0.3 for an early metal's d and 0.7 for a metal's p."}, "notes": ["Our DFT code projects the states on free atoms' orbitals, made orthogonal by Löwdin's method, and our own script averages over energy, so counts and shares are approximate.", "A shell's centre is the mean energy of the middle 80% of its filled states, over all its element's atoms, and its marks are the means around their 10% and 90% points. Its count includes its share of the bonds, so a formally empty shell has one too.", "What a shell has below the lowest energy that is counted, as in the 2s bands of N, O and F, is left out, so its count can be short.", "Energies are from the valence-band top, and states are counted down to −12 eV, or −17 for K 3p. A shell may have gaps between its marks, so its centre is a mean and needn't be a level. Weight in a distant band can pull a mark far out, and the centre too.", "The shares of the highest filled and the lowest empty state are means over any states that are degenerate with them. Those within 0.3 eV can differ, since a flatter band nearby can outweigh that state.", "The remaining notes are on the crystal's structure and ground state.", "The gap in r²SCAN is typically 20 to 30% too narrow, by our tests."], "caution": "Some of these results are doubtful; see the notes after them.", "values": {"filled_shells": {"K 3p": {"electrons_per_atom": 6.0, "centre_eV": -11.17, "lower_mark_eV": -11.3, "upper_mark_eV": -11.1}, "Al 3p": {"electrons_per_atom": 0.7, "centre_eV": -4.08, "lower_mark_eV": -7.5, "upper_mark_eV": -1.1}, "P 3p": {"electrons_per_atom": 1.1, "centre_eV": -5.07, "lower_mark_eV": -6.7, "upper_mark_eV": -2.2}, "O 2p": {"electrons_per_atom": 5.1, "centre_eV": -2.57, "lower_mark_eV": -6.4, "upper_mark_eV": -0.4}}, "shares_within_0.3_eV_of_the_valence_band_top_percent": {"O 2p": 97, "P 3p": 1, "the rest": 2}, "shares_within_0.3_eV_of_the_conduction_band_bottom_percent": {"O 2p": 2, "Al 3p": 1, "the rest": 97}, "shares_of_the_highest_filled_state_percent": {"O 2p": 98, "the rest": 1}, "shares_of_the_lowest_empty_state_percent": {"the rest": 99}}, "structure": {"cell": {"a": 4.827, "b": 7.175, "c": 7.315, "alpha": 99, "beta": 105.49, "gamma": 109.92}, "sites": [["K", "2i", 0.1816, 0.8234, 0.6424], ["Al", "2i", 0.1672, 0.2398, 0.9764], ["P", "2i", 0.3702, 0.6645, 0.2441], ["O", "1a", 0, 0, 0], ["O", "2i", 0.0603, 0.6967, 0.2158], ["O", "2i", 0.28, 0.4285, 0.1994], ["O", "2i", 0.401, 0.2188, 0.5533], ["O", "2i", 0.4924, 0.7405, 0.0807]], "relaxed_in": "r²SCAN", "starting_structure": "a calculated one from the Open Quantum Materials Database"}, "ground_state": {"method": "r²SCAN", "program": "our DFT code", "energy_above_hull_meV_per_atom": 18, "magnetic_order": "none"}, "notes_on_the_results": {"notes": ["The highest energy at which K 3p holds most of the states is −11.04 eV, and the next band begins 2.30 eV above that.", "The rest of the states lies in shells that aren't named, such as most elements' outer s, or in no orbital, as between the atoms. At the conduction-band bottom it is so large that the named shells are a poor description. Most metals' empty p shells aren't projected on, so their neighbours' counts and shares take in part of that weight."]}, "run_times": {"this_property": ["Our DFT code, r²SCAN single point with density of states (15 atoms, 96 k-points, 936-point k-mesh for the density of states): 64 s on 16 vCPUs (Intel Xeon)."]}}